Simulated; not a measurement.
{"formula": "In2TeS5", "space_group": "P1", "property": "Raman spectrum", "method": {"name": "harmonic modes at Γ, from force constants by displacements in r²SCAN+rVV10, and Born charges and Raman tensors by perturbation theory in r²SCAN, with Placzek's formula for a powder's areas at 532 nm and 300 K, off resonance", "program": "The DFT code, with our own scripts for the modes, their symmetries and their areas", "known_error": "In our tests on 40 insulators, half of 110 measured Raman lines were met within 1.4%, and nine in ten within 7%; the line of largest area was the one that is measured strongest in 8 of 10 crystals (whose spectra we took from memory), and no efficiency was set against a measured one."}, "notes": ["Strongest means of largest area. Widths aren't calculated, and a narrow line may stand taller.", "Only a few kinds of bond are examined in naming a mode's motion, so it may also stretch others.", "Stability away from Γ wasn't calculated.", "The values leave out spin–orbit coupling.", "The remaining notes are on the crystal's structure and ground state.", "The gap in r²SCAN+rVV10 is typically 20 to 30% too narrow, by our tests."], "caution": "Some of these results are doubtful; see the notes after them.", "values": {"lines_allowed_by_symmetry": 21, "strongest_line_cm-1": 71, "strongest_line_percent_of_area": 15, "strongest_line_efficiency_1e-9_per_cm_per_sr": 2100, "total_efficiency_1e-9_per_cm_per_sr": 14000, "lines": [{"frequency_cm-1": 42, "symmetry": "A", "area_percent_of_strongest": null, "kinetic_energy_and_motion": "In 59%, S 38%"}, {"frequency_cm-1": 53, "symmetry": "A", "area_percent_of_strongest": 46, "kinetic_energy_and_motion": "In 48%, Te 39%"}, {"frequency_cm-1": 71, "symmetry": "A", "area_percent_of_strongest": 100, "kinetic_energy_and_motion": "S 45%, In 28%, Te 27%"}, {"frequency_cm-1": 87, "symmetry": "A", "area_percent_of_strongest": 18, "kinetic_energy_and_motion": "In 59%, S 25%, Te 16%"}, {"frequency_cm-1": 98, "symmetry": "A", "area_percent_of_strongest": 5, "kinetic_energy_and_motion": "S 64%, In 26%"}, {"frequency_cm-1": 111, "symmetry": "A", "area_percent_of_strongest": 15, "kinetic_energy_and_motion": "S 46%, In 28%, Te 26%"}, {"frequency_cm-1": 121, "symmetry": "A", "area_percent_of_strongest": 10, "kinetic_energy_and_motion": "In 47%, S 37%, Te 16%"}, {"frequency_cm-1": 124, "symmetry": "A", "area_percent_of_strongest": 9, "kinetic_energy_and_motion": "In 51%, S 28%, Te 21%"}, {"frequency_cm-1": 170, "symmetry": "A", "area_percent_of_strongest": 22, "kinetic_energy_and_motion": "S 87%"}, {"frequency_cm-1": 188, "symmetry": "A", "area_percent_of_strongest": 11, "kinetic_energy_and_motion": "S 70%, Te 21%"}, {"frequency_cm-1": 202, "symmetry": "A", "area_percent_of_strongest": 20, "kinetic_energy_and_motion": "S 88%; stretches In–S"}, {"frequency_cm-1": 211, "symmetry": "A", "area_percent_of_strongest": 39, "kinetic_energy_and_motion": "S 95%"}, {"frequency_cm-1": 243, "symmetry": "A", "area_percent_of_strongest": 12, "kinetic_energy_and_motion": "S 82%; stretches In–S"}, {"frequency_cm-1": 275, "symmetry": "A", "area_percent_of_strongest": 80, "kinetic_energy_and_motion": "S 94%; stretches In–S"}, {"frequency_cm-1": 280, "symmetry": "A", "area_percent_of_strongest": 27, "kinetic_energy_and_motion": "S 77%, In 21%; stretches In–S"}, {"frequency_cm-1": 288, "symmetry": "A", "area_percent_of_strongest": 63, "kinetic_energy_and_motion": "S 87%; stretches In–S"}, {"frequency_cm-1": 313, "symmetry": "A", "area_percent_of_strongest": 18, "kinetic_energy_and_motion": "S 88%; stretches In–S"}, {"frequency_cm-1": 326, "symmetry": "A", "area_percent_of_strongest": 68, "kinetic_energy_and_motion": "S 86%; stretches Te–S and In–S"}, {"frequency_cm-1": 334, "symmetry": "A", "area_percent_of_strongest": 23, "kinetic_energy_and_motion": "S 84%; stretches In–S"}, {"frequency_cm-1": 356, "symmetry": "A", "area_percent_of_strongest": 18, "kinetic_energy_and_motion": "S 87%; stretches In–S"}, {"frequency_cm-1": 374, "symmetry": "A", "area_percent_of_strongest": 71, "kinetic_energy_and_motion": "S 85%; stretches Te–S"}], "optical_modes_by_where_symmetry_allows_them": {"Raman and infrared": "21A"}, "mean_electronic_permittivity": 6.27}, "structure": {"cell": {"a": 6.708, "b": 6.809, "c": 6.78, "alpha": 112.81, "beta": 98.18, "gamma": 120.93}, "sites": [["In", "1a", 0, 0, 0], ["In", "1a", 0.2799, 0.6276, 0.8817], ["Te", "1a", 0.0025, 0.5732, 0.2922], ["S", "1a", 0.2342, 0.4301, 0.4095], ["S", "1a", 0.239, 0.9212, 0.7754], ["S", "1a", 0.3258, 0.9517, 0.2963], ["S", "1a", 0.6328, 0.6148, 0.9713], ["S", "1a", 0.8805, 0.2384, 0.8499]], "relaxed_in": "r²SCAN+rVV10", "starting_structure": "a calculated one from the Alexandria database"}, "ground_state": {"method": "r²SCAN+rVV10", "program": "dft", "energy_above_hull_meV_per_atom": 114, "magnetic_order": "none"}, "notes_on_the_results": {"notes": ["Its lines under 50 cm⁻¹ aren't counted among the strongest, in the shares or in the efficiencies. They lie close to the laser's own line, and their areas go nearly as the inverse square of an unsure frequency. As calculated, and in percent of the strongest line above 50 cm⁻¹, the area is 57 at 42 cm⁻¹.", "The line at 275 cm⁻¹ is 80% as strong as the strongest, so a small error could make them change places.", "In the vibration at 71 cm⁻¹, with the largest move of an atom taken as 0.1 Å, the first-order changes of length include −0.02 to +0.05 Å for In–S (2.41 to 2.85 Å long, and changing most at 2.85).", "For the three strongest lines above 50 cm⁻¹, the sites with at least 15% of the kinetic energy are: S4 (32%), Te (27%) and In2 (17%) in the A line at 71 cm⁻¹; S5 (25%), S1 (23%) and S2 (23%) in the A line at 275 cm⁻¹; S3 (58%) in the A line at 374 cm⁻¹. An element's sites are numbered in the structure's order.", "With a least direct gap of only 2.11 eV in r²SCAN+rVV10, the Raman strengths are rough, and in our test a gap of 1.2 eV gave ZnO the wrong strongest line. They grow fast as a gap narrows, so any error in the gap shows in them, and a laser of 2.33 eV that is near the real gap, or above it, gives other strengths, by resonance.", "Polar modes are given at their transverse frequencies, with only the Raman area that is scattered within about 15 cm⁻¹ of those. Their longitudinal and oblique waves scatter at other frequencies, up to 380 cm⁻¹, and are left out of the lines, the total and the shares."]}, "run_times": {"this_property": ["r²SCAN+rVV10 finite-difference Γ-point phonons with their ground state (8 atoms, 80 k-points): 3.5 min on 16 vCPUs (AMD EPYC).", "r²SCAN DFPT permittivity and Born charges with their ground state (8 atoms, 80 k-points, further k-points of its own for the field's response): 38 s on 16 vCPUs (AMD EPYC).", "r²SCAN DFPT Raman tensors and χ⁽²⁾ with their ground state (8 atoms, 4×4×4 k-mesh, 6×6×6 k-mesh for the density and further k-points of its own for the field's response): 2.2 min on 16 vCPUs (AMD EPYC).", "Together these used 1.7 vCPU-hours."]}}